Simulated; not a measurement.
{"formula": "HgPdS2", "space_group": "C2/c", "property": "electric field gradients and quadrupole couplings", "method": {"name": "r²SCAN+rVV10", "program": "dft", "known_error": "These runs use's own PAW data, which differ from the ground state's."}, "notes": ["The gradients are for atoms at rest. Vzz is the tensor's principal value of largest size. A coupling is the size of eQVzz/h, for the isotope's tabulated quadrupole moment Q (Stone, IAEA, INDC(NDS)-0833, 2021).", "Spin–orbit coupling is left out, which can move the gradients at and beside Hg. In our tests it moved some heavy elements' by next to nothing, and Bi's in Bi₂Se₃ by over half.", "We haven't compared a gradient at Hg with measurement, so the known error doesn't cover it.", "The remaining notes are on the crystal's structure and ground state.", "The gap in r²SCAN+rVV10 is typically 20 to 30% too narrow, by our tests."], "structure": {"cell": {"a": 5.58, "b": 11.936, "c": 5.942, "beta": 106.15}, "sites": [["Hg", "4e", 0, 0.1097, 0.25], ["Pd", "4e", 0, 0.7501, 0.25], ["S", "8f", 0.2562, 0.1172, 0.993]], "relaxed_in": "r²SCAN+rVV10", "starting_structure": "a calculated one from the Alexandria database"}, "values": {"sites": {"Hg": {"Vzz_1e21_V_per_m2": -66.0, "asymmetry": 0.07, "Vzz_axis": "towards a neighbouring S", "isotope": "201Hg", "quadrupole_coupling_size_MHz": 617, "highest_NQR_line_MHz": 309}, "Pd": {"Vzz_1e21_V_per_m2": null}, "S": {"Vzz_1e21_V_per_m2": 5.89, "asymmetry": 0.29, "isotope": "33S", "quadrupole_coupling_size_MHz": 9.88, "highest_NQR_line_MHz": 5.01}}}, "ground_state": {"method": "r²SCAN+rVV10", "program": "dft", "energy_above_hull_meV_per_atom": 66, "magnetic_order": "none"}, "notes_on_the_results": {"notes": ["In 10²¹ V/m², Vzz comes out as +0.76 (asymmetry 0.36) at Pd. That isn't given as a value, since it's what is left of large parts that cancel, on which our codes have disagreed."]}, "run_times": {"this_property": ["r²SCAN+rVV10 single point with electric field gradients (8 atoms, 240 k-points): 24 s on 4 vCPUs (Intel Xeon)."]}}